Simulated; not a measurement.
{"formula": "Cs2BeGeSe4", "space_group": "Fddd", "property": "refractive index and optical absorption", "method": {"name": "r²SCAN+rVV10 by independent particles, moved to HSE06's gap, without excitons, local fields, phonons or spin–orbit coupling", "program": "dft", "known_error": "In our tests on 54 crystals with direct gaps over 1.2 eV, it missed the refractive index measured below the gap by 3% on average, while Abbe numbers were about a quarter too high, and absorption near the edge was often only half the measured."}, "notes": ["The onsets share the error of HSE06's gap. In our tests on 150 semiconductors to which it gave 1 to 4 eV, HSE06 missed the measured gap by 0.3 eV on average, and was up to about 1 eV too narrow in ionic ones.", "The remaining notes are on the crystal's structure and ground state.", "The gap in r²SCAN+rVV10 is typically 20 to 30% too narrow, by our tests."], "values": {"refractive_index_at_long_wavelengths": 2.09, "electronic_permittivity": 4.38, "refractive_index_at_589_nm": 2.18, "refractive_index_at_589_nm_by_polarisation": {"along a": 2.29, "along b": 2.12, "along c": 2.12}, "birefringence_at_long_wavelengths": 0.149, "birefringence_at_589_nm": 0.169, "abbe_number": 16, "onset_of_direct_absorption_at_1_per_μm_eV": 3.21, "onset_above_band_gap_eV": 0.32, "onset_of_direct_absorption_at_10_per_μm_eV": 3.83, "direct_absorption_at_589_nm_per_μm": 0, "efficiency_of_an_ideal_solar_cell_0.5_μm_thick_by_direct_absorption_percent": 2.6}, "structure": {"origin_choice": 2, "cell": {"a": 5.926, "b": 13.652, "c": 25.255}, "sites": [["Cs", "16g", 0.125, 0.125, 0.3039], ["Be", "8a", 0.125, 0.125, 0.125], ["Ge", "8b", 0.125, 0.125, 0.625], ["Se", "32h", 0.1162, 0.2846, 0.4255]], "relaxed_in": "r²SCAN+rVV10", "starting_structure": "a calculated one from the Alexandria database"}, "ground_state": {"method": "r²SCAN+rVV10", "program": "dft", "energy_above_hull_meV_per_atom": 7, "magnetic_order": "none"}, "notes_on_the_results": {"notes": ["Every transition is moved up by 0.65 eV, which makes the least direct gap 3.04 eV, as in HSE06. The band gap in HSE06 is 2.90 eV, and without phonons nothing is absorbed between the two.", "The transition across r²SCAN+rVV10's least direct gap, at Γ, is weak: its Kane energy 2|p|²/m is 0.01 eV, as a mean over polarisations (0.04 along a, 0.00 along b and 0.00 along c). That is summed over the 2 transitions within about 0.03 eV of the lowest. The first transition at that point whose mean Kane energy is 1 eV or more lies 0.44 eV higher.", "The polarisations' onsets lie close together: their spread, from where one reaches 1 per μm to where all do, is 0.08 eV.", "Up to 10 eV, the mean ε₂, smoothed by 0.1 eV, has peaks of 1.3 at 4.3 eV and 10 at 6.5 eV.", "Sunlight (AM1.5G) offers 2.5 mA/cm² above the band gap of 2.90 eV, of which a film 500 nm thick on a mirror, with no reflection at its front, absorbs 1.1 by direct transitions. With only the radiative loss of a perfect absorber with that gap, a film's efficiency would be 2.6%."]}, "run_times": {"this_property": ["HSE06 single point with band energies (16 atoms, 24 k-points, bands at 3 k-points): 39 s on 32 vCPUs (Intel Xeon).", "r²SCAN+rVV10 single point with independent-particle optics (16 atoms, 40 k-points, 187 bands, k·p interpolation between the k-points): 2.6 min on 4 vCPUs (Intel Xeon).", "r²SCAN+rVV10 single point with independent-particle optics (16 atoms, 40 k-points, 1 k-point for the optics, 32 empty bands): 1.7 min on 4 vCPUs (Intel Xeon).", "Together these used 38 vCPU-minutes."]}}